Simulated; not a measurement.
{"formula": "Ba6Rh2IBr3", "space_group": "C2/m", "property": "Bader charges", "method": {"name": "r²SCAN+rVV10, with Bader's analysis of the density", "program": "our DFT code", "known_error": "In our tests on over 100 crystals, our DFT code's and VASP's mean charges of an element differed by 0.01 e in the median, and by about 0.3 e at most, in perchlorates, where our DFT code's match a calculation with all the electrons."}, "notes": ["Sites are numbered by element in the order of the structure's list, and are given only where an element's atoms differ by 0.05 e or more.", "A Bader charge is not an oxidation state: in a salt it's usually smaller, and in an alloy it also counts how the atoms share the space.", "Our own script averages the atoms' charges, and gives any maximum of the density on a bond between two like atoms of a non-metal or metalloid to those atoms.", "Electrons between the atoms, as in an electride, count as an atom's unless the density has a maximum there.", "The values leave out spin–orbit coupling."], "values": {"mean_charges_e": {"Ba": 1.18, "Rh": -1.82, "I": -0.83, "Br": -0.88}, "charges_of_unlike_sites_e": {"Ba1": 1.16, "Ba2": 1.22, "Ba3": 1.18}, "mean_basin_volumes_Å3": {"Ba": 30.8, "Rh": 40.6, "I": 47.9, "Br": 42.7}}, "structure": {"cell": {"a": 20.364, "b": 4.503, "c": 9.916, "beta": 103.59}, "sites": [["Ba", "4i", 0.1758, 0, 0.5652], ["Ba", "4i", 0.1783, 0, 0.1273], ["Ba", "4i", 0.474, 0, 0.726], ["Rh", "4i", 0.3381, 0, 0.6684], ["I", "2a", 0, 0, 0], ["Br", "2c", 0, 0, 0.5], ["Br", "4i", 0.3474, 0, 0.1637]], "relaxed_in": "r²SCAN+rVV10", "starting_structure": "a calculated one from the Alexandria database"}, "ground_state": {"method": "r²SCAN+rVV10", "program": "our DFT code", "energy_above_hull_meV_per_atom": 5, "magnetic_order": "none"}, "run_times": {"this_property": ["Our DFT code, r²SCAN+rVV10 single point with Bader charges (12 atoms, 192 k-points): 26 s on 16 vCPUs (Intel Xeon)."]}}